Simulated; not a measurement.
{"formula": "TlYHgF6", "space_group": "P312", "property": "Bader charges", "method": {"name": "r²SCAN, with Bader's analysis of the density", "program": "our DFT code", "known_error": "In our tests on over 100 crystals, our DFT code's and VASP's mean charges of an element differed by 0.01 e in the median, and by about 0.3 e at most, in perchlorates, where our DFT code's match a calculation with all the electrons."}, "notes": ["A Bader charge is not an oxidation state: in a salt it's usually smaller, and in an alloy it also counts how the atoms share the space.", "Our own script averages the atoms' charges, and gives any maximum of the density on a bond between two like atoms of a non-metal or metalloid to those atoms.", "The values leave out spin–orbit coupling.", "The remaining notes are on the crystal's structure and ground state.", "The gap of a halide in r²SCAN is typically 25 to 35% too narrow, by our tests."], "values": {"mean_charges_e": {"Tl": 0.92, "Y": 2.38, "Hg": 1.33, "F": -0.77}, "mean_basin_volumes_Å3": {"Tl": 32.4, "Y": 12.7, "Hg": 19.4, "F": 18.0}}, "structure": {"cell": {"a": 6.15, "c": 5.44}, "sites": [["Tl", "1a", 0, 0, 0], ["Y", "1d", "1/3", "2/3", 0.5], ["Hg", "1f", "2/3", "1/3", 0.5], ["F", "6l", 0.0161, 0.3835, 0.712]], "relaxed_in": "r²SCAN", "starting_structure": "a calculated one from the Alexandria database"}, "ground_state": {"method": "r²SCAN", "program": "our DFT code", "energy_above_hull_meV_per_atom": 124, "magnetic_order": "none"}, "notes_on_the_results": {"notes": ["The basins leave out 3% of the cell, where the density is under 0.001 electrons per bohr³."]}, "run_times": {"this_property": ["Our DFT code, r²SCAN single point with Bader charges (9 atoms, 252 k-points): 6 s on 4 vCPUs (AMD EPYC)."]}}